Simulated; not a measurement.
{"property": "migration barrier, by several methods", "host": "BN", "host_structure": "zinc-blende", "defect": "interstitial Ca", "charge": 2, "unpaired_electrons": 0, "definition": "The highest point of the lowest path that was found on which the guest can travel without end in at least one direction, counted from the defect's lowest form (a form is a relaxed local minimum), at a fixed charge and spin. As for diffusion in equilibrium, the path needn't pass through that form, though a guest that starts there has to get out of it first. The guest may take a host atom's site while that atom stays beside it (within 3.3 Å for the lowest form, unless the path has a lower one, and about 4.7 Å on the way, or 0.3 Å more in the larger cell). It leaves out the energy to form the defect, and any trapping at others. That path is r²SCAN's, for travel in all three dimensions. Only this charge was tried. It needn't be the stable one at a given Fermi level.", "in_every_method": "The structures are r²SCAN's, in fixed supercells on the host's r²SCAN lattice, and the other methods' values are at those. A method shares the doubts of those that it builds on. There is no zero-point, thermal or spin–orbit term, and the two functionals have no added dispersion term. The values are for supercells with no spin polarisation, and a state with opposite moments on two parts of the defect can be lower. A charged cell has a uniform background, and no correction, which would nearly cancel in a barrier.", "check_against_measurements": "Only the two functionals were set against measurements of anything like this defect. The search can miss a lower form or path, which no later method would mend, and a measured barrier can include trapping or be along a harder direction.", "methods": [{"method": "r²SCAN", "program": "dft", "how": "Plane-wave PAW DFT, on the host's r²SCAN lattice, with the supercell fixed and all atoms free. Forms were relaxed from many starts and joined by climbing-image elastic bands, in r²SCAN at 420 eV, in 128 sites with one mean-value k-point. The search then went on from its low forms and hops in 432 sites with the Γ point. In all it took 63 relaxations and 76 bands in r²SCAN. r²SCAN's barrier is from single points on the deciding structures, at 520 eV with one mean-value k-point. Those runs were made earlier, and aren't among the times below.", "known_error": "It missed 10 loosely measured barriers of interstitials, most in nitrides, by 0.43 eV on average (at worst 1.15 too low).", "doubts": ["Some of these results are doubtful; see the notes after them."], "barrier_eV": 2.24, "notes_on_the_results": {"doubts": ["In r²SCAN a form with the displaced host atom further from the guest, or the host further rearranged, lies up to 0.3 eV below the lowest compact form. It isn't the zero here, so the barrier may be too low by that much, or the defect may break up before it travels."]}}, {"method": "HSE06", "program": "dft", "how": "r²SCAN's value, plus the change from r²SCAN to HSE06 in self-consistent single points, in 128 sites at 520 eV with one mean-value k-point.", "known_error": "With its own structures it did about as well as r²SCAN on those.", "barrier_eV": 2.26}, {"method": "RPA+ on r²SCAN's orbitals", "program": "dft", "how": "r²SCAN's value, plus the change from r²SCAN to exact exchange with random-phase correlation and a local short-range correction, evaluated once on r²SCAN's orbitals. That is for the whole cell of 128 sites at 500 eV, without the cores' correlation, at the one k-point (½, ½, 0).", "known_error": "It wasn't checked on this sort of defect, and was no nearer than r²SCAN to other guests' measured barriers. Another k-point moved its change by up to 0.24 eV in a test with a small gap, and by 0.03 or less in four others.", "barrier_eV": 2.07, "each_run_with_its_scf": ["14.9 minutes on 32 vCPUs, with 21 GiB", "15.0 minutes on 32 vCPUs, with 22 GiB"]}, {"method": "RPA+ on HSE06's orbitals", "program": "dft", "how": "HSE06's value, plus the change from HSE06 to exact exchange with random-phase correlation and a local short-range correction, evaluated once on HSE06's orbitals. That is for the whole cell of 128 sites at 500 eV, without the cores' correlation, at the one k-point (½, ½, 0).", "known_error": "It wasn't checked on this sort of defect, and was no nearer than r²SCAN to other guests' measured barriers. Other k-points moved its change by up to 0.05 eV in five hops in Si and Ge.", "barrier_eV": 2.09, "each_run_with_its_scf": ["15.2 minutes on 32 vCPUs, with 27 GiB", "17.6 minutes on 32 vCPUs, with 28 GiB"]}, {"method": "CCSD(T) embedded in RPA+", "program": "dft", "how": "The value in RPA+ on HSE06's orbitals, plus the change when coupled cluster with singles, doubles and perturbative triples replaces it for 56 electrons on and around 1 Ca, 7 B and 6 N, in the same cell and at the same k-point. It keeps about 8 to 11 virtual natural orbitals for each occupied one, with an MP2 correction for more. The rest of the crystal stays in RPA+.", "known_error": "It wasn't checked on this sort of defect, and was no nearer than r²SCAN to other guests' measured barriers. A larger region or more virtual orbitals moved it by up to 0.03 eV in five simple closed-shell hops.", "barrier_eV": 2.17, "each_run_with_its_scf_and_rpa": ["43.0 minutes on 32 vCPUs, with 32 GiB", "37.3 minutes on 32 vCPUs, with 32 GiB"]}], "warnings_in_those_runs": {"correlation_precision": "With these settings, the correlated method runs partly below double precision."}, "structures": {"about": "r²SCAN's places in the smaller cell, in Å, of the atoms near the change, at the minimum and then at the saddle, where like atoms are paired by nearness. The saddle needn't lie beside the minimum, so the arrows needn't show a single hop, and an atom's periodic image may be nearer to the guest than the place that is shown. A star marks CCSD(T)'s region.", "unit_cell_ang": [[3.61, 0.0, 0.0], [0.0, 3.61, 0.0], [0.0, 0.0, 3.61]], "supercell_ang": [[0.0, 7.219, 7.219], [7.219, 0.0, 7.219], [7.219, 7.219, 0.0]], "atoms": ["Ca* 0.00 0.00 0.00 → -0.09 -0.43 0.27", "B* 0.17 0.17 -2.21 → -0.28 0.73 -1.28", "N* 1.10 1.10 -1.48 → 1.09 1.09 -1.35", "N* -0.82 -0.82 -1.62 → -0.85 -0.69 -1.55", "N* 1.06 -0.71 -3.12 → 1.08 -0.73 -3.13", "N* -0.71 1.06 -3.12 → -0.74 1.10 -3.11", "B* 0.20 2.12 -2.22 → 0.18 2.12 -2.28", "N* 1.39 -1.00 0.76 → 1.52 -1.03 0.79", "N* -1.00 1.39 0.76 → -0.89 1.32 0.45", "B* -1.79 0.14 -2.27 → -1.79 0.17 -2.32", "B* 2.12 0.20 -2.22 → 2.00 0.14 -2.22", "B* 0.17 0.17 -4.17 → 0.19 0.16 -4.03", "B* 0.14 -1.79 -2.27 → 0.18 -1.64 -2.27", "B* 0.28 -1.71 1.49 → 0.36 -1.83 1.58", "B -1.71 0.28 1.49 → -1.75 0.24 1.44", "N -0.71 -0.71 2.30 → -0.71 -0.74 2.33", "B -1.68 2.05 -0.35 → -1.74 2.10 -0.43", "B -1.69 -1.69 -0.39 → -1.74 -1.69 -0.43", "N -0.70 -2.51 0.48 → -0.70 -2.56 0.51", "N -0.73 2.90 -1.31 → -0.75 2.94 -1.34", "N -2.54 1.07 -1.31 → -2.59 1.11 -1.35", "N -2.51 -0.70 0.48 → -2.55 -0.71 0.48", "B 2.05 0.11 1.47 → 2.10 0.12 1.47", "B 0.11 2.05 1.47 → 0.16 2.03 1.38", "B 2.05 -1.68 -0.35 → 2.10 -1.70 -0.36", "N 1.07 1.07 2.30 → 1.06 1.05 2.26", "B 1.99 1.99 -0.36 → 1.98 1.98 -0.37", "N 1.07 -2.54 -1.31 → 1.06 -2.51 -1.30", "N 2.90 -0.73 -1.31 → 2.89 -0.74 -1.30", "N -0.74 -0.74 -4.94 → -0.73 -0.72 -4.91", "B 0.18 0.18 3.22 → 0.18 0.18 3.21", "N 1.08 1.08 -4.94 → 1.08 1.08 -4.91", "N 2.90 1.08 -3.12 → 2.88 1.06 -3.10", "N 1.08 2.90 -3.12 → 1.10 2.88 -3.11", "N -0.74 -2.58 -3.15 → -0.73 -2.54 -3.12", "N -2.58 -0.74 -3.15 → -2.58 -0.74 -3.15", "B 0.18 -3.45 -0.41 → 0.19 -3.45 -0.41", "N 1.06 2.88 0.50 → 1.07 2.89 0.49", "N 2.88 1.06 0.50 → 2.89 1.06 0.51", "B 1.98 1.98 -4.01 → 1.99 1.96 -4.01", "B -1.65 -1.65 -4.03 → -1.63 -1.64 -4.02", "B -1.67 2.02 -4.06 → -1.66 2.02 -4.03", "B 2.02 -1.67 -4.06 → 1.98 -1.64 -4.03", "B 0.17 3.80 -0.40 → 0.18 3.81 -0.40"]}, "run_times": ["r²SCAN single point, in the DFT code, 2 runs (129 atoms): 7 to 10 s each on 16 vCPUs (AMD EPYC).", "HSE06 single point, in the DFT code, 2 runs (129 atoms): 26 to 27 s each on 16 vCPUs (AMD EPYC).", "RPA+ single point on r²SCAN's orbitals, in the DFT code, 2 runs (129 atoms): 897 to 903 s each on 32 vCPUs (AMD EPYC).", "RPA+ single point on HSE06's orbitals, in the DFT code, 2 runs (129 atoms): 913 to 1,060 s each on 32 vCPUs (AMD EPYC).", "CCSD(T) within RPA+ single point on HSE06's orbitals, in the DFT code, 2 runs (129 atoms): 2,239 to 2,580 s each on 32 vCPUs (AMD EPYC)."]}